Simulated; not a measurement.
{"formula": "KCaYBr6", "space_group": "P-31c", "property": "Bader charges", "method": {"name": "r²SCAN+rVV10, with Bader's analysis of the density", "program": "our DFT code", "known_error": "In our tests on over 100 crystals, our DFT code's and VASP's mean charges of an element differed by 0.01 e in the median, and by about 0.3 e at most, in perchlorates, where our DFT code's match a calculation with all the electrons."}, "notes": ["A Bader charge is not an oxidation state: in a salt it's usually smaller, and in an alloy it also counts how the atoms share the space.", "Our own script averages the atoms' charges, and gives any maximum of the density on a bond between two like atoms of a non-metal or metalloid to those atoms.", "The remaining notes are on the crystal's structure and ground state.", "The gap of a halide in r²SCAN+rVV10 is typically 25 to 35% too narrow, by our tests."], "structure": {"cell": {"a": 7.343, "c": 13.615}, "sites": [["K", "2b", 0, 0, 0], ["Ca", "2c", "1/3", "2/3", 0.25], ["Y", "2d", "2/3", "1/3", 0.25], ["Br", "12i", 0.0088, 0.3718, 0.6312]], "relaxed_in": "r²SCAN+rVV10", "starting_structure": "a calculated one from the Alexandria database"}, "values": {"mean_charges_e": {"K": 0.86, "Ca": 1.56, "Y": 2.1, "Br": -0.75}, "mean_basin_volumes_Å3": {"K": 22.2, "Ca": 13.7, "Y": 14.7, "Br": 43.4}}, "ground_state": {"method": "r²SCAN+rVV10", "program": "our DFT code", "energy_above_hull_meV_per_atom": 10, "magnetic_order": "none"}, "notes_on_the_results": {"notes": ["The basins leave out 2% of the cell, where the density is under 0.001 electrons per bohr³."]}, "run_times": {"this_property": ["Our DFT code, r²SCAN+rVV10 single point with Bader charges (18 atoms, 75 k-points): 13 s on 16 vCPUs (AMD EPYC)."]}}